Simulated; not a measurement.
{"formula": "CoP3O9", "space_group": "P2_12_12_1", "property": "magnetic ground state among collinear orders", "method": {"name": "r²SCAN+U (U = 2.3 eV on Co)", "program": "dft", "known_error": "On oxides and halides with a U in our tests, it told rightly whether a magnet has a net moment or is an antiferromagnet in 158 of 184, missed measured ordered moments by 0.3 μB on average, and gave an order to 10 of 11 that really have none. Its competing phases and elements may have used any of our builds. Put on one zero, their energies agreed within 0.13 meV per atom in nine of ten, but about one magnetic run in fifty ended in another state."}, "notes": ["The moments are spins alone, and a site's is that within a sphere whose radius is about 0.4 of its atom's shortest bond.", "A label such as O2 counts that element's sites, in the structure's order.", "In our tests on oxides, the gap in r²SCAN with a U missed measured ones by 0.5 eV on average, and was about as often too wide as too narrow."], "caution": "Some of these results are doubtful; see the notes after them.", "structure": {"cell": {"a": 8.361, "b": 8.384, "c": 8.543}, "sites": [["Co", "4a", 0.1343, 0.1391, 0.3536], ["P", "4a", 0.0293, 0.6803, 0.8116], ["P", "4a", 0.1807, 0.5096, 0.3077], ["P", "4a", 0.2056, 0.1945, 0.9499], ["O", "4a", 0.0453, 0.2253, 0.8541], ["O", "4a", 0.1002, 0.3661, 0.3764], ["O", "4a", 0.0992, 0.5897, 0.1737], ["O", "4a", 0.1013, 0.1217, 0.5853], ["O", "4a", 0.131, 0.8144, 0.8672], ["O", "4a", 0.1424, 0.5354, 0.7565], ["O", "4a", 0.1606, 0.1611, 0.1141], ["O", "4a", 0.1869, 0.9163, 0.3609], ["O", "4a", 0.2125, 0.6331, 0.4455]], "relaxed_in": "r²SCAN+U (U = 2.3 eV on Co)", "starting_structure": "a calculated one from the Materials Project"}, "values": {"magnetic_order": "antiferromagnetic", "kind_of_order_is_decided_in_this_method": false, "net_moment_μB_per_formula_unit": 0.0, "site_moments_μB": {"Co": [3.11, -3.11], "O2": [0.11, -0.11], "O3": [0.07, -0.07], "O4": [0.06, -0.06], "O5": [0.06, -0.06], "O7": [0.04, -0.04], "O8": [0.1, -0.1]}, "list_of_orders": [{"order": "spins opposed in half of the Co–Co pairs at 5.07 Å, all at 5.21 Å and half at 5.24 Å", "energy_meV_per_magnetic_atom": -1.2}, {"order": "the ground state's order (spins opposed in none of the Co–Co pairs at 5.07 Å, all at 5.21 Å and all at 5.24 Å)", "energy_meV_per_magnetic_atom": -1.1}, {"order": "spins opposed in all of the Co–Co pairs at 5.07 Å, all at 5.21 Å and none at 5.24 Å", "energy_meV_per_magnetic_atom": -1.0}, {"order": "spins opposed in half of the Co–Co pairs at 5.07 Å, half at 5.21 Å and none at 5.24 Å", "energy_meV_per_magnetic_atom": -1.0}, {"order": "parallel spins", "energy_meV_per_magnetic_atom": 0}]}, "ground_state": {"method": "r²SCAN+U", "program": "dft", "energy_above_hull_meV_per_atom": 9}, "notes_on_the_results": {"notes": ["By their coarse meshes of k-points, the list's energies can be several meV off.", "The crystal lies 9 meV per atom above another structure of this formula, one from the Materials Project in space group Pbcm.", "Spins are parallel out to 5.07 Å, and opposed in all of the Co–Co pairs at 5.21 Å and in all at 5.24 Å. The spins form alternating (010) layers, 1.9 to 2.3 Å apart.", "No state is clearly lower than this one, of those found from 12 collinear starts. The list's distances and energies, per Co, are from rougher runs with fewer k-points, on the structure relaxed from parallel spins. With the full k-points, and relaxed only where that promised a gain, this state lies 1.0 meV per Co below parallel spins. Relaxing this order promised next to no gain, so its structure is the one to which the parallel start relaxed. The list leaves out further states, from −0.8 up.", "The electrons with a U may settle in several states, and this is the lowest that a search found in this cell."]}}